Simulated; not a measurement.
{"formula": "SrMoO4", "space_group": "I4_1/a", "property": "relaxed structure and ground state", "method": {"name": "PBE", "program": "dft", "in_general": "The crystal is relaxed with density functional theory in a plane-wave PAW code, using PBE, a GGA functional, with spin. DFT starts from a learned potential's guess (PET-MAD or PET-OMat) where that lies near the starting structure, and from the starting structure too where the guess goes far. A few collinear magnetic orders are tried wherever a moment survives, and the relaxation keeps the starting symmetry unless such an order lowers it. All this is at 0 K, for perfectly ordered crystals, without zero-point energy, spin–orbit coupling, a Hubbard U or long-range dispersion forces."}, "values": {"volume_Å3_per_atom": 15.16, "density_g_per_cm3": 4.52, "formation_energy_eV_per_atom": -2.578, "band_gap_eV": 3.72, "least_direct_gap_eV": 3.72, "magnetic_order": "none"}, "structure": {"origin_choice": 2, "cell": {"a": 5.464, "c": 12.19}, "sites": [["Sr", "4a", 0, 0.25, 0.125], ["Mo", "4b", 0, 0.25, 0.625], ["O", "16f", 0.1336, 0.0121, 0.7055]], "relaxed_in": "PBE", "starting_structure": "a measured one from the Crystallography Open Database", "before_relaxation": {"space_group": "I4_1/a", "origin_choice": 2, "cell": {"a": 5.395, "c": 12.026}, "sites": [["Sr", "4a", 0, 0.25, 0.125], ["Mo", "4b", 0, 0.25, 0.625], ["O", "16f", 0.1354, 0.0127, 0.7067]]}}, "measured": ["Measured at an unlisted temperature: a = 5.395 Å and c = 12.026 Å (Bernuy-Lopez et al., Chemistry of Materials, 2007; COD 4001303). The relaxed volume is 4.0% larger. In the measured cell, the relaxed fractional coordinates put every atom within 0.02 Å of its measured place."], "notes_on_the_results": {"notes": ["Relaxed SrMoO₄: space group I4_1/a, 12 atoms in the primitive cell, 15.16 Å³ per atom, 4.52 g/cm³", "Neighbours: Sr has 8 O (4 at 2.62 and 4 at 2.65 Å) [SrO₈ triangular dodecahedron]. Mo has 4 O at 1.78 Å [MoO₄ tetrahedron]. O has 1 Mo at 1.78 Å and 2 Sr at 2.62 and 2.65 Å. The shortest Sr–Mo distance is 3.86 Å.", "Formation energy: −2.578 eV per atom, from fcc Sr (space group Fm-3m), bcc Mo (space group Im-3m) and O₂ molecules.", "Magnetism: no moments survive from a start with parallel spins.", "Band gap (PBE): 3.72 eV, direct, at Γ."]}, "run_times": {"this_calculation": ["PBE single point, 2 runs (12 atoms): 4 s (200 k-points) and 6 s (75 k-points, spin-polarised) on 4 vCPUs (Intel Xeon).", "PBE relaxation (12 atoms, 75 k-points, 7 steps): 13 s on 4 vCPUs (Intel Xeon).", "PBE single point with band energies, 2 runs (12 atoms, 75 k-points): 2 s (bands at 3 k-points) and 5 s (bands at 49 k-points) on 4 vCPUs (Intel Xeon).", "Together these used 2.0 vCPU-minutes."]}}